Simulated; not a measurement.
{"formula": "Na5Al3F14", "space_group": "P4/mnc", "property": "relaxed structure and ground state", "method": {"name": "SCAN", "program": "VASP 6.6.1", "in_general": "The crystal is relaxed with density functional theory in VASP, a plane-wave PAW code, using SCAN, a meta-GGA functional, with spin. DFT starts from a learned potential's guess (PET-MAD or PET-OMat) where that lies near the starting structure, and from the starting structure too where the guess goes far. A few collinear magnetic orders are tried wherever a moment survives, and the relaxation keeps the starting symmetry unless such an order lowers it. All this is at 0 K, for perfectly ordered crystals, without zero-point energy, spin–orbit coupling, a Hubbard U or long-range dispersion forces. VASP gives the energies, forces and stresses, and our own optimiser moves the atoms and the cell, with the stress corrected for the finite cutoff."}, "values": {"volume_Å3_per_atom": 11.19, "density_g_per_cm3": 3.12, "formation_energy_eV_per_atom": -3.555, "band_gap_eV": 7.82, "least_direct_gap_eV": 7.85, "magnetic_order": "none"}, "structure": {"cell": {"a": 6.917, "c": 10.293}, "sites": [["Na", "2a", 0, 0, 0], ["Na", "8g", 0.2202, 0.7202, 0.25], ["Al", "2b", 0, 0, 0.5], ["Al", "4c", 0, 0.5, 0], ["F", "4e", 0, 0, 0.3262], ["F", "8h", 0.2521, 0.5746, 0], ["F", "16i", 0.0413, 0.3191, 0.1213]], "relaxed_in": "SCAN", "starting_structure": "a measured one from the Crystallography Open Database", "before_relaxation": {"space_group": "P4/mnc", "cell": {"a": 7.014, "c": 10.402}, "sites": [["Na", "2a", 0, 0, 0], ["Na", "8g", 0.2232, 0.7232, 0.25], ["Al", "2b", 0, 0, 0.5], ["Al", "4c", 0, 0.5, 0], ["F", "4e", 0, 0, 0.3289], ["F", "8h", 0.2523, 0.5642, 0], ["F", "16i", 0.0364, 0.3206, 0.1198]]}}, "measured": ["Measured at an unlisted temperature: a = 7.014 Å and c = 10.402 Å (Jacoboni et al., Journal of Solid State Chemistry, 1981; COD 9012139). The relaxed volume is 3.8% smaller. In the measured cell, the relaxed fractional coordinates put every atom within 0.08 Å of its measured place."], "notes_on_the_results": {"notes": ["Relaxed Na₅Al₃F₁₄: space group P4/mnc, 44 atoms in the primitive cell, 11.19 Å³ per atom, 3.12 g/cm³", "Neighbours: Na1 has 8 F at 2.55 Å [distorted NaF₈ cube]. Na2 has 8 F (4 at 2.22 to 2.26 and 4 at 2.58 to 2.77 Å) [2 more F at 3.31 Å]. Al1 and Al2 have 6 F at 1.79 to 1.82 Å [AlF₆ octahedron]. F1 has 1 Al at 1.79 Å and 4 Na at 2.58 Å. F2 has 2 Al at 1.79 and 1.82 Å (147° apart) and 2 Na at 2.77 Å. F3 has 1 Al at 1.79 Å and 3 Na (1 at 2.22, 1 at 2.26 and 1 at 2.55 Å). The shortest Na–Al distance is 3.36 Å, Al–Al 3.46 Å and Na–Na 3.48 Å.", "Formation energy: −3.555 eV per atom, from bcc Na (space group Im-3m), fcc Al (space group Fm-3m) and F₂ molecules.", "Magnetism: no moments survive from a start with parallel spins.", "Band gap (SCAN): 7.82 eV, indirect, from M to Γ. The least direct gap is 7.85 eV, at Γ."]}, "run_times": {"this_calculation": ["The learned potential PET-MAD, first guess at the structure, which DFT may not use (44 atoms): 10 s on 4 vCPUs (Intel Xeon).", "VASP, SCAN single point (44 atoms, 18 k-points, spin-polarised, light settings): 20 min on 4 vCPUs (AMD EPYC).", "VASP, SCAN single point (44 atoms, 36 k-points): 7.2 min on 16 vCPUs (AMD EPYC).", "The learned potential PET-OMat, finite-difference Hessian to precondition DFT's relaxation (44 atoms): 11 s on 4 vCPUs (Intel Xeon).", "VASP, SCAN relaxation (44 atoms, 18 k-points, 3 steps): 19 min on 16 vCPUs (AMD EPYC).", "VASP, SCAN single point with band energies (44 atoms, 36 k-points, bands at 50 k-points): 25 min on 16 vCPUs (AMD EPYC).", "Together these used 15 vCPU-hours."]}}